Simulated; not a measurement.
{"formula": "Lu2Ge2O7", "space_group": "Fd-3m", "property": "Seebeck coefficient against doping and temperature", "of": {"carriers": "electrons"}, "method": {"name": "Boltzmann equation at a constant relaxation time, on r²SCAN's bands with spin–orbit coupling", "program": "The DFT code and BoltzTraP2 26.3.1", "known_error": "In our only tests with gaps over 1 eV in r²SCAN, on three oxides and TiCoSb, whose gaps reach 2.2 eV, it fell short of all 14 measured coefficients, typically by a third."}, "notes": ["BoltzTraP2 interpolated the bands from 87 k-points that symmetry leaves distinct, and misses further points near the edges by about 2 meV.", "Each mass is that of one parabolic band with as many electrons and the same conductivity or Seebeck coefficient.", "While one sign of carrier conducts, the coefficient depends on how the relaxation time changes with energy, and not on its length. The second set of values has scattering in proportion to the density of states, which in doped crystals missed measurements by more, nearly always falling short, and sometimes had the wrong sign.", "The highest power factor is sought among the dopings of 10¹⁷ to 10²¹ per cm³ that give the coefficient the carriers' own sign, and leave the Fermi level within 0.5 eV of the gap.", "Doping only moves the Fermi level in the static crystal's bands, which is crude at 10²¹ per cm³. Phonon drag and polarons are left out, and whether the crystal can be so doped or so heated isn't calculated.", "The remaining notes are on the crystal's structure and ground state.", "The gap in r²SCAN is typically 20 to 30% too narrow, by our tests."], "caution": "Some of these results are doubtful; see the notes after them.", "structure": {"origin_choice": 2, "cell": {"a": 9.815}, "sites": [["Lu", "16c", 0, 0, 0], ["Ge", "16d", 0.5, 0.5, 0.5], ["O", "8a", 0.125, 0.125, 0.125], ["O", "48f", 0.4218, 0.125, 0.125]], "relaxed_in": "r²SCAN", "starting_structure": "a guess, made by putting other elements into another crystal's structure, and relaxing or resizing it with learned potentials"}, "values": {"net_doping_per_cm3": [1e+18, 1e+19, 1e+20, 1e+21], "seebeck_coefficient_microvolt_per_K": {"300 K": [-351, -167, -47, null], "600 K": [-442, -248, -90, null], "900 K": [-496, -300, -127, null]}, "seebeck_coefficient_with_scattering_by_density_of_states_microvolt_per_K": {"300 K": [-302, -127, -27, null], "600 K": [-392, -201, -56, null], "900 K": [-443, -249, -84, null]}, "conductivity_over_relaxation_time_1e18_per_ohm_m_s": {"300 K": [0.083, 0.82, 7.6, null], "600 K": [0.08, 0.8, 7.4, null], "900 K": [0.077, 0.77, 7.3, null]}, "fermi_level_above_the_conduction_band_bottom_eV": {"300 K": [-0.04, 0.04, 0.22, null], "600 K": [-0.13, 0.0, 0.21, null], "900 K": [-0.25, -0.06, 0.19, null]}, "conductivity_mass_in_electron_masses": {"300 K": [0.34, 0.34, 0.37, null], "600 K": [0.35, 0.35, 0.38, null], "900 K": [0.36, 0.37, 0.39, null]}, "seebeck_mass_in_electron_masses": {"300 K": [0.33, 0.33, 0.34, null], "600 K": [0.33, 0.34, 0.34, null], "900 K": [0.34, 0.34, 0.35, null]}, "highest_power_factor_over_relaxation_time_1e10_W_per_m_K2_s": {"300 K": 2.4, "600 K": 6.5, "900 K": 12}, "doping_at_that_power_factor_per_cm3": {"300 K": 2e+19, "600 K": 5e+19, "900 K": 9e+19}, "seebeck_coefficient_at_that_power_factor_microvolt_per_K": {"300 K": -130, "600 K": -135, "900 K": -136}, "gap_of_these_bands_eV": 4.06}, "ground_state": {"method": "r²SCAN", "program": "dft", "energy_above_hull_meV_per_atom": 0, "magnetic_order": "none"}, "notes_on_the_results": {"notes": ["The bands have a gap of 4.06 eV, against a gap of 4.11 eV without spin–orbit coupling.", "Within 0.3 eV of their bottom, the conduction bands have minima at Γ (one valley).", "A null Seebeck coefficient at one doping is where the Fermi level would lie over 0.5 eV beyond the gap, which wasn't calculated."]}, "run_times": {"this_property": ["r²SCAN+SOC single point with band energies, 3 runs (22 atoms, 4×4×4 k-mesh): from 19 s (bands at 16 k-points) to 76 s (bands at 91 k-points) on 16 vCPUs (Intel Xeon), summing to 1.9 min.", "BoltzTraP2, band interpolation and Boltzmann transport (22 atoms, 19 bands, 87 irreducible k-points): 6 s on 4 vCPUs (AMD EPYC).", "BoltzTraP2, band interpolation and search for valleys (22 atoms, 19 bands, 87 irreducible k-points): 3 s on 4 vCPUs (AMD EPYC).", "Together these used 31 vCPU-minutes."]}}